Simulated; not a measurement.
{"formula": "AgCu2PS4", "space_group": "I-42m", "property": "point defect", "of": {"defect": "Cl on S's site"}, "method": {"name": "HSE06 supercell at one k-point, with the atoms held where r²SCAN left them after a search in PBEsol, and corrected for its size", "program": "VASP 6.6.1, with our DFT code for the band gap and the permittivities, and pydefect 0.10.1 for the correction"}, "notes": ["Charges from +1 to −1 were calculated, in a supercell of 48 atoms whose images lie 10.0 Å apart. There, at one mean-value k-point, away from Γ, VASP relaxed 13 defect structures with PBEsol, and then, with r²SCAN, the best at each charge that the defect held. A relaxation stops, often at its first step in the second functional, once it is predicted to gain under 4 meV more in the first or 8 meV in the second, and that gain is counted. One that runs out of steps may have up to 50 meV left. The size correction (after Kumagai and Oba) uses a static permittivity of 9.8 to 10.0 by axis.", "Only the nearest neighbours are listed, so longer bonds may be left out.", "The remaining notes are on the crystal's structure and ground state.", "r²SCAN puts Cu's and Ag's filled d levels too high, so such a compound's gap is typically 0.6 to 1.1 eV too narrow, and can close."], "caution": "Some of these results are doubtful; see the notes after them.", "values": {"host_band_gap_eV": 2.53, "stable_charges": [1, -1], "further_charges_may_be_stable": true, "transition_levels": [{"charges": "+1/-1", "above_valence_band_eV": 1.15, "below_conduction_band_eV": 1.38}]}, "structure": {"cell": {"a": 5.503, "c": 9.73}, "sites": [["Ag", "2a", 0, 0, 0], ["Cu", "4d", 0, 0.5, 0.25], ["P", "2b", 0, 0, 0.5], ["S", "8i", 0.2139, 0.2139, 0.3722]], "relaxed_in": "r²SCAN", "starting_structure": "a calculated one from the Alexandria database"}, "ground_state": {"method": "r²SCAN", "program": "our DFT code", "energy_above_hull_meV_per_atom": 0, "magnetic_order": "none"}, "notes_on_the_results": {"notes": ["VASP then ran HSE06 on four of the defect's structures and on the perfect cell, with the atoms held. Those are the states that were stable in r²SCAN or might become so, and the hybrid hasn't tested any other charge. The valence-band top is the perfect cell's highest level, moved by r²SCAN's step from its k-point to the true top, and the gap of 2.5 eV is HSE06's by our DFT code.", "As the Fermi level rises through the gap, the defect's charge goes from +1 to −1. (+1/−1) lies 1.15 eV above the valence-band top and 1.38 eV below the conduction-band bottom. It takes more than one electron at once, but there the charge 0 lies 0.03 eV higher, so near that a negative U isn't shown.", "Counting from the valence-band top, the study from r²SCAN's energies, in the same gap, has (+1/0) at 1.09 eV; (0/−1) at 1.31 eV.", "At a charge of +1, it has 1 P at 2.09 Å, where S had 1 P at 2.08 Å, 2 Cu at 2.30 Å and 1 Ag at 2.55 Å (of which 1 Ag is now 3.09 Å away and 2 Cu are now 3.01 to 3.09 Å away), and 2 Cu atoms have moved 0.6 to 0.7 Å away from the defect's site. At a charge of −1, it has 2 Cu at 2.36 Å and 1 Ag at 2.53 Å, where S had 1 P at 2.08 Å, 2 Cu at 2.30 Å and 1 Ag at 2.55 Å (of which 1 P is now 3.58 Å away), and one P atom has moved 1.3 Å away from the defect's site.", "HSE06 often makes so wide a gap too narrow, by a few tenths of an eV or, in the widest, by over 2 eV, so levels may lie further from one edge or both than is given, and one just inside the true gap may be missed.", "Another form of this crystal is 2 meV per atom lower, so this one may be unstable to a distortion that this supercell can't hold."], "on_the_method": {"known_error": "Twenty donors' levels were 0.13 eV from measured ones on average, but the eight deeper than 0.1 eV were 0.3 off and the worst 1.2."}}, "run_times": {"this_property": ["Our DFT code, r²SCAN single point (8 atoms, 75 k-points): 4 s on 4 vCPUs (AMD EPYC).", "Our DFT code, HSE06 single point with band energies (8 atoms, 75 k-points, bands at 3 k-points): 39 s on 16 vCPUs (AMD EPYC).", "Our DFT code, r²SCAN single point with band energies (8 atoms, 147 k-points, bands at 4 k-points): 10 s on 4 vCPUs (AMD EPYC).", "Our DFT code, r²SCAN DFPT Γ-point phonons, permittivity and Born charges with their ground state (8 atoms, 5×5×5 k-mesh, further k-points of its own for the field's response): 34 s on 16 vCPUs (AMD EPYC).", "pydefect, finite-size charge corrections, 18 runs: 1 to 4 s each on 4 vCPUs (AMD EPYC), summing to 44 s.", "Its runs, timed or not, include those on the perfect crystal, and the semilocal search for the defect's structures."]}}